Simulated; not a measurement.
{"formula": "Cs3BaSr2Cl9", "space_group": "P-3m1", "property": "relaxed structure and formation energy", "method": {"name": "r²SCAN+rVV10", "program": "dft"}, "notes": ["A learned potential took the relaxation's first steps, and DFT finished it. No distortion of lower symmetry was looked for, except any that an order of spins or orbitals brings, so the crystal may be unstable against one.", "The hull is built from a list of measured and predicted phases of these elements, in the same method. Most of those were relaxed by a learned potential and then loosely by DFT, which in a few left the potential's cell as it was.", "A label such as Cs1 counts that element's sites, in the structure's order.", "The formation energy is relative to bcc Cs, bcc Ba, fcc Sr (ferromagnetic in r²SCAN+rVV10, unlike the real metal; the moments lower that metal by about 8 meV per Sr atom) and Cl₂ molecules.", "Our list of phases has no other structure of this formula, so none was compared.", "The gap of a halide in r²SCAN+rVV10 is typically 25 to 35% too narrow, by our tests."], "values": {"formation_energy_eV_per_atom": -2.658, "energy_above_hull_meV_per_atom": 68, "cohesive_energy_eV_per_atom": 4.01, "band_gap_eV": 5.5, "gap_is_direct": false, "least_direct_gap_eV": 5.58, "density_g_per_cm3": 3.02, "volume_Å3_per_atom": 37.76, "magnetic_order": "none", "dimensions_of_bonding": 3, "is_polar": false, "nearest_neighbours_Å": {"Sr–Cl": 2.8, "Ba–Cl": 2.98, "Cs–Cl": 3.72}, "neighbours": {"Cs1": "12 Cl (6 at 3.92 and 6 at 3.99 Å) [CsCl₁₂ cuboctahedron]", "Cs2": "9 Cl (3 at 3.72 and 6 at 4.00 Å) [3 more Cl at 4.76 Å]", "Ba": "6 Cl at 2.98 Å [BaCl₆ octahedron, angles 82 to 98°]", "Sr": "6 Cl (3 at 2.80 and 3 at 2.84 Å) [SrCl₆ octahedron]", "Cl1": "2 Sr at 2.84 Å (180° apart) and 4 Cs (2 at 3.72 and 2 at 3.99 Å)", "Cl2": "1 Sr at 2.80 Å, 1 Ba at 2.98 Å and 3 Cs (1 at 3.92 and 2 at 4.00 Å)"}, "lowest_mixture_of_other_formulas": [{"formula": "CsSr2Cl5", "space_group": "P2_1/c", "share_of_atoms": 0.533, "formation_energy_eV_per_atom": -2.806, "structure_is_by_analogy": true}, {"formula": "CsCl", "space_group": "Pm-3m", "share_of_atoms": 0.267, "formation_energy_eV_per_atom": -2.341, "structure_is_from": "the Materials Project"}, {"formula": "BaCl2", "space_group": "Pnma", "share_of_atoms": 0.2, "formation_energy_eV_per_atom": -3.03, "structure_is_from": "the Materials Project"}], "energy_above_that_mixture_meV_per_atom": 68}, "structure": {"cell": {"a": 7.981, "c": 10.267}, "sites": [["Cs", "1a", 0, 0, 0], ["Cs", "2d", "1/3", "2/3", 0.2846], ["Ba", "1b", 0, 0, 0.5], ["Sr", "2d", "1/3", "2/3", 0.8375], ["Cl", "3e", 0.5, 0, 0], ["Cl", "6i", 0.164, 0.836, 0.6883]], "relaxed_in": "r²SCAN+rVV10", "before_relaxation": {"source": "a calculated one from the Alexandria database", "space_group": "P-3m1", "cell": {"a": 8.159, "c": 10.393}, "sites": [["Cs", "1a", 0, 0, 0], ["Cs", "2d", "1/3", "2/3", 0.2834], ["Ba", "1b", 0, 0, 0.5], ["Sr", "2d", "1/3", "2/3", 0.8369], ["Cl", "3e", 0.5, 0, 0], ["Cl", "6i", 0.1657, 0.8343, 0.6857]]}}, "notes_on_the_results": {"notes": ["Through its 6 Cl, Ba shares corners with 6 Sr. Through its 6 Cl, Sr shares corners with 3 Ba and 3 Sr (Sr–Cl–Sr 180°). That count leaves out Cs.", "No moments survive from a start with parallel spins.", "The band gap is indirect, from A to Γ. The least direct gap lies at Γ."], "on_the_method": {"known_error": "On compounds with a large volume per atom in our tests, it missed measured formation enthalpies by 0.06 eV per atom and volumes by 1.7% on average. Its competing phases and elements may have used any of our builds. Put on one zero, their energies agreed within 0.13 meV per atom in nine of ten, but about one magnetic run in fifty ended in another state."}}, "run_times": {"relaxation_and_ground_state": ["The learned potential PET-MAD, first guess at the structure, which DFT may not use (15 atoms): 16 s on 4 vCPUs (AMD EPYC).", "r²SCAN+rVV10 single point (15 atoms, 18 k-points, spin-polarised): 22 s on 4 vCPUs (Intel Xeon).", "r²SCAN+rVV10 relaxation, 2 runs (15 atoms): 12 s (100 k-points, 2 steps) and 14 s (18 k-points, 7 steps) on 16 vCPUs (Intel Xeon).", "r²SCAN+rVV10 single point with band energies, 2 runs (15 atoms, 18 k-points): 5 s (bands at 25 k-points) and 14 s (bands at 29 k-points) on 16 vCPUs.", "Together these used 15 vCPU-minutes."]}}